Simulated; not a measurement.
{"formula": "BaRh2Sn", "space_group": "P6_3/mmc", "property": "relaxed structure and formation energy", "method": {"name": "r²SCAN", "program": "dft", "known_error": "On alloys and other crystals with few anions or none in our tests, it missed measured formation enthalpies by 0.05 eV per atom and volumes by 1.5% on average. Its competing phases and elements may have used any of our builds. Put on one zero, their energies agreed within 0.13 meV per atom in nine of ten, but about one magnetic run in fifty ended in another state."}, "notes": ["In our tests the cohesive energies of 22 transition metals missed by 0.4 eV per atom on average, and a compound carries its elements' errors in proportion.", "The states at the Fermi level are averaged over about 0.1 eV.", "The formation energy is relative to bcc Ba, fcc Rh and grey Sn.", "r²SCAN puts grey tin, the reference for Sn, about 0.1 eV per atom too far below white tin, the metal (against the real difference in Mehl et al., arXiv:2010.07168). So a metal's formation energy can be about 0.1 eV too high for each Sn atom, as our fit to measured intermetallics also finds, with a wide scatter. That changes its energy above the hull only where elemental Sn is a competing phase."], "structure": {"cell": {"a": 4.572, "c": 11.192}, "sites": [["Ba", "2c", "1/3", "2/3", 0.25], ["Rh", "4f", "1/3", "2/3", 0.5327], ["Sn", "2a", 0, 0, 0]], "relaxed_in": "r²SCAN", "before_relaxation": {"source": "a calculated one from the Alexandria database", "space_group": "P6_3/mmc", "cell": {"a": 4.574, "c": 11.234}, "sites": [["Ba", "2c", "1/3", "2/3", 0.25], ["Rh", "4f", "1/3", "2/3", 0.5428], ["Sn", "2a", 0, 0, 0]]}}, "values": {"formation_energy_eV_per_atom": -0.49, "energy_above_hull_meV_per_atom": 23, "cohesive_energy_eV_per_atom": 4.53, "band_gap_eV": 0.0, "states_at_fermi_level_per_eV_per_atom": 0.64, "unenhanced_sommerfeld_coefficient_mJ_per_K2_per_mol_of_atoms": 1.52, "density_g_per_cm3": 7.57, "volume_Å3_per_atom": 25.32, "magnetic_order": "none", "formation_energy_with_spin_orbit_eV_per_atom": -0.489, "band_gap_with_spin_orbit_eV": 0.0, "states_at_fermi_level_with_spin_orbit_per_eV_per_atom": 0.66, "dimensions_of_bonding": 3, "is_polar": false, "nearest_neighbours_Å": {"Rh–Sn": 2.66, "Ba–Rh": 3.16}, "neighbours": {"Ba": "8 Rh (2 at 3.16 and 6 at 3.59 Å, the nearest two 180° apart) and 6 Sn at 3.85 Å", "Rh": "3 Sn at 2.66 Å, 3 Rh at 2.74 Å and 4 Ba (1 at 3.16 and 3 at 3.59 Å)", "Sn": "6 Rh at 2.66 Å and 6 Ba at 3.85 Å [distorted icosahedron]"}, "lowest_mixture_of_other_formulas": [{"formula": "BaRh3Sn2", "space_group": "P6/mmm", "share_of_atoms": 0.5, "formation_energy_eV_per_atom": -0.59, "structure_is_from": "Alexandria"}, {"formula": "BaRh2", "space_group": "P4_332", "share_of_atoms": 0.25, "formation_energy_eV_per_atom": -0.195, "structure_is_from": "our own calculations"}, {"formula": "BaRhSn", "space_group": "P2_1/c", "share_of_atoms": 0.25, "formation_energy_eV_per_atom": -0.675, "structure_is_from": "OQMD"}], "energy_above_that_mixture_meV_per_atom": 23}, "notes_on_the_results": {"notes": ["DFT reaches this structure both by itself and after a learned potential has taken the relaxation's first steps. No distortion of lower symmetry was looked for, except any that an order of spins or orbitals brings, so the crystal may be unstable against one.", "The values with spin–orbit coupling rest on a further run, with no atom moved. All the others leave it out. The coupling's change in the states at the Fermi level is only rough, above all near a band's edge, since its tetrahedra aren't corrected for the bands' curvature.", "The hull is built from a list of measured and predicted phases of these elements, in the same method. Most of those were relaxed by a learned potential and then loosely by DFT, which in a few left the potential's cell as it was. Where a further search of such a phase's structure and magnetic order ended lower and lowers the hull, that result counts.", "Another structure of this formula, one from Alexandria in space group R-3m, lies 3 meV per atom below the crystal, which counts as a tie, and has nearly the same volume.", "No lower state came from starting with parallel or opposed spins."]}, "run_times": {"relaxation_and_ground_state": ["The learned potential PET-MAD, first guess at the structure, which DFT may not use (8 atoms): 10 s on 4 vCPUs (AMD EPYC).", "r²SCAN single point, 10 runs (8 atoms): from 6 s (256 k-points, light settings) to 16 s (256 k-points, spin-polarised, light settings) on 4 vCPUs (AMD EPYC), summing to 1.9 min.", "r²SCAN single point, 2 runs (16 atoms, 128 k-points, spin-polarised, light settings): 14 to 20 s each on 16 vCPUs.", "r²SCAN relaxation, 3 runs (8 atoms): from 7 s (108 k-points, 4 steps) to 18 s (256 k-points, 7 steps) on 4 vCPUs (AMD EPYC), summing to 40 s.", "r²SCAN single point with band energies (8 atoms, 324 k-points, bands at 104 k-points): 19 s on 4 vCPUs (AMD EPYC).", "r²SCAN single point with density of states (8 atoms, 147 k-points, 1,176-point k-mesh for the density of states): 16 s on 4 vCPUs (AMD EPYC).", "r²SCAN+SOC single point with density of states (8 atoms, 147 k-points, 1,176-point k-mesh for the density of states): 20 s on 16 vCPUs (AMD EPYC).", "Together these used 28 vCPU-minutes."]}}